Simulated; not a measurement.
{"formula": "Sr10CuFe4O20", "space_group": "I4/m", "property": "relaxed structure and formation energy", "method": {"name": "r²SCAN+U (U = 2.5 eV on Fe)", "program": "dft", "known_error": "On oxides and halides with a U in our tests, it missed measured formation enthalpies by 0.03 eV per atom and volumes by 1% on average. Its competing phases and elements may have used any of our builds. Put on one zero, their energies agreed within 0.13 meV per atom in nine of ten, but about one magnetic run in fifty ended in another state."}, "notes": ["A learned potential took the relaxation's first steps, and DFT finished it. No distortion of lower symmetry was looked for, except any that an order of spins or orbitals brings, so the crystal may be unstable against one.", "The hull is built from a list of measured and predicted phases of these elements, in the same method. Most of those were relaxed by a learned potential and then loosely by DFT, which in a few left the potential's cell as it was.", "The energies of the metals with a U, and of O₂, F₂ and Cl₂, each have a shift that is fitted to measured formation enthalpies.", "The states at the Fermi level are averaged over about 0.1 eV.", "A label such as Sr1 counts that element's sites, in the structure's order.", "The formation energy is relative to fcc Sr (ferromagnetic in r²SCAN, unlike the real metal; the moments lower that metal by about 8 meV per Sr atom), fcc Cu, Fe's fitted energy and O₂'s fitted energy.", "Our list of phases has no other structure of this formula, so none was compared.", "r²SCAN binds monovalent Cu in oxides too weakly against divalent Cu and the metal, by about 0.1 eV for each Cu atom in our test against measurement. So it makes Cu₂O unstable against CuO and Cu, though the real one is stable.", "r²SCAN+U can choose the wrong magnetic order, or give one to a crystal that really has none."], "caution": "Some of these results are doubtful; see the notes after them.", "structure": {"cell": {"a": 8.63, "c": 12.342}, "sites": [["Sr", "4e", 0, 0, 0.3568], ["Sr", "16i", 0.0988, 0.2977, 0.1419], ["Cu", "2a", 0, 0, 0], ["Fe", "8h", 0.2, 0.6006, 0], ["O", "4c", 0, 0.5, 0], ["O", "4e", 0, 0, 0.1559], ["O", "8h", 0.1036, 0.7938, 0], ["O", "8h", 0.3004, 0.4012, 0], ["O", "16i", 0.0983, 0.2991, 0.3436]], "relaxed_in": "r²SCAN+U (U = 2.5 eV on Fe)", "before_relaxation": {"source": "a guess, made by putting other elements into another crystal's structure, and relaxing or resizing it with learned potentials", "space_group": "I4/m", "cell": {"a": 8.613, "c": 12.313}, "sites": [["Sr", "4e", 0, 0, 0.3575], ["Sr", "16i", 0.0985, 0.2967, 0.142], ["Cu", "2a", 0, 0, 0], ["Fe", "8h", 0.1996, 0.5999, 0], ["O", "4c", 0, 0.5, 0], ["O", "4e", 0, 0, 0.1597], ["O", "8h", 0.1034, 0.7913, 0], ["O", "8h", 0.3015, 0.3973, 0], ["O", "16i", 0.0963, 0.2999, 0.3458]]}}, "values": {"formation_energy_eV_per_atom": -2.437, "energy_above_hull_meV_per_atom": 4, "band_gap_eV": 0.0, "states_at_fermi_level_per_eV_per_atom": 0.07, "unenhanced_sommerfeld_coefficient_mJ_per_K2_per_mol_of_atoms": 0.16, "density_g_per_cm3": 5.36, "volume_Å3_per_atom": 13.13, "magnetic_order": "ferromagnetic", "kind_of_order_is_decided_in_this_method": false, "net_moment_μB_per_formula_unit": 15.0, "dimensions_of_bonding": 3, "is_polar": false, "nearest_neighbours_Å": {"Fe–O": 1.86, "Cu–O": 1.92, "Sr–O": 2.48}, "neighbours": {"Sr1 and Sr2": "9 O at 2.48 to 2.75 Å", "Cu": "6 O (2 at 1.92 and 4 at 1.99 Å) [CuO₆ octahedron]", "Fe": "6 O (1 at 1.86, 4 at 1.93 and 1 at 1.94 Å) [FeO₆ octahedron]", "O1 and O4": "2 Fe at 1.93 to 1.94 Å (179 to 180° apart) and 4 Sr at 2.61 to 2.62 Å", "O2": "1 Cu at 1.92 Å and 5 Sr (1 at 2.48 and 4 at 2.71 Å)", "O3": "1 Fe at 1.86 Å, 1 Cu at 1.99 Å (Fe–O–Cu 180°) and 4 Sr (2 at 2.59 and 2 at 2.60 Å)", "O5": "1 Fe at 1.93 Å and 5 Sr at 2.49 to 2.75 Å"}, "shortest_distances_of_other_pairs_Å": {"Sr–Cu": 3.22, "Sr–Fe": 3.24, "Sr–Sr": 3.5, "Cu–Fe": 3.86, "Fe–Fe": 3.86}, "lowest_mixture_of_other_formulas": [{"formula": "Sr2FeO4", "space_group": "I4/mmm", "share_of_atoms": 0.8, "formation_energy_eV_per_atom": -2.517, "structure_is_from": "the Materials Project"}, {"formula": "Sr4Cu2O7", "space_group": "P2_1/c", "share_of_atoms": 0.124, "formation_energy_eV_per_atom": -2.277, "structure_is_from": "the Materials Project"}, {"formula": "SrO2", "space_group": "C2/c", "share_of_atoms": 0.043, "formation_energy_eV_per_atom": -2.196, "structure_is_from": "OQMD"}, {"formula": "SrCu2O4", "space_group": "I4_1/a", "share_of_atoms": 0.033, "formation_energy_eV_per_atom": -1.552, "structure_is_by_analogy": true}], "energy_above_that_mixture_meV_per_atom": 4}, "notes_on_the_results": {"notes": ["Through its 9 O, Sr1 shares faces with 5 Sr and 4 Fe, edges with 4 Sr, and corners with 8 Sr and 1 Cu. Through its 9 O, Sr2 shares faces with 5 Sr, 1 Cu and 3 Fe, edges with 4 Sr, and corners with 8 Sr and 1 Fe. Through its 6 O, Cu shares faces with 8 Sr, and corners with 2 Sr and 4 Fe. Through its 6 O, Fe shares faces with 8 Sr, and corners with 2 Sr, 1 Cu and 3 Fe (Fe–O–Fe 179 to 180°).", "The SrO₂ in the mixture lies 9 meV per atom below a measured form, which is in space group I4/mmm (COD 1010114).", "The relaxed crystal is itself among the listed phases, one built by analogy with a form of Sr₁₀CuRu₄O₂₀.", "The magnetic order is undecided, since the lowest states are too close to rank with confidence.", "Occupations of the d shells' natural orbitals, out of 1 for each spin, with U = 2.5 eV on Fe: Fe, majority 1.00 × 3, 0.87, 0.80 and minority 0.36, 0.30, 0.17 × 3.", "The electrons with a U may settle in several states, and this is the lowest that a search found in this cell.", "The crystal comes out as a metal with its U, which suits insulators: a U favours moments, and an order of charges or orbitals that would open a gap can be missed."]}, "run_times": {"relaxation_and_ground_state": ["The learned potential PET-OMat, first guess at the structure, which DFT may not use (35 atoms): 11 s on 4 vCPUs (Intel Xeon).", "r²SCAN+U single point, 27 runs: from 7 s (35 atoms, 4×4×4 k-mesh, light settings) to 6.7 min (140 atoms, 64 k-points, spin-polarised) on 16 vCPUs, summing to 28 min.", "r²SCAN+U single point, 6 runs (35 atoms, 16 k-points, spin-polarised, light settings): 28 to 63 s each on 4 vCPUs (Intel Xeon), summing to 4.2 min.", "r²SCAN+U search for the lowest filling of the orbitals, 2 runs (35 atoms, 2×2×2 k-mesh, spin-polarised, light settings): 43 s to 14 min each on 4 vCPUs (Intel Xeon).", "r²SCAN+U relaxation, 3 runs (spin-polarised): from 40 s (35 atoms, 108 k-points, 6 steps) to 5.1 min (70 atoms, 45 k-points, 8 steps) on 16 vCPUs, summing to 7.0 min.", "r²SCAN+U single point with band energies, 2 runs (35 atoms, 256 k-points, spin-polarised): 84 s (bands at 78 k-points) and 2.6 min (bands at 49 k-points) on 16 vCPUs.", "Together these used 12 vCPU-hours."]}}